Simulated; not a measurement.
{"material": "amorphous P₀.₇Lu₀.₃O₂.₂ on GaN", "family": "amorphous insulators on GaN and silicon carbide", "design": {"channel": "GaN", "host": "P", "guest": "Lu", "share": 0.3, "nitrogen": 0}, "what": "one periodic stack of amorphous P₀.₇Lu₀.₃O₂.₂ and GaN(0001), with two interfaces", "formula": "Ga120Lu11H18N120O88P25", "method": "Quenched from the melt with the learned potential PET-MAD, and partly relaxed in r²SCAN with the channel's inner planes held. The barriers use this stack's line-up, HSE06 edges for the channel, and dielectric-dependent PBE0 edges for the vibrating glass. The channel is two mirrored halves, whose backs are capped with hydrogen and face each other across a gap.", "check_against_measurements": {"summary": "Barriers for holes were compared with 18 photoemission values from three groups, mostly of simple oxides on GaN. A change of insulator within one group's values was 0.63 eV off, against 1.03 eV for predicting no change, but among the metal oxides alone it was hardly better than predicting no change. Barriers for electrons failed the same check (1.6 eV off, no better than no change), and oxynitrides, the interface's own dipole and the other properties are unchecked.", "properties": {"barrier for holes": {"bar": "missed, with an error in a change of 0.63 eV, where 0.5 was allowed and predicting no change gives 1.03", "least_change_taken_as_resolved": "0.65 eV"}}, "failed": {"barrier for electrons": "an error in a change of 1.63 eV, against a bar of 0.50 and 1.60 for predicting no change"}}, "known_limit": "Against 12 measured cases on GaN and SiC, ten of this method's conduction edges were within about 0.8 eV, as often high as low. MgO's was about 3 eV too low, and that of an oxide of Al and Ti 1.5 eV too high. So a change in the barrier for electrons between insulators was no better than predicting none.", "caveats": ["By our own rule, a cell is partly crystallised if its cations' strongest Bragg peak is over half a perfect crystal's. Glassy ones have 0.15 to 0.4 of it, and some lie between.", "The hybrid's gaps of these glasses can miss those of real films by about 2 eV either way. Silica's is 9.9 eV against a measured 8.9 (Afanas'ev and Stesmans, 2000), and MgO's barriers on GaN are 2.3 eV for holes and 0.1 for electrons, against a measured 1.2 and 2.8 (Supardan and colleagues, 2019)."], "quench_ps": 13.8, "partly_crystallised": false, "strongest_bragg_peak_of_the_cations": 0.311, "barriers_ev": {"electrons": 4.247, "holes": 1.765}, "r2scan_gap_at_one_k_point_ev": 1.705, "largest_force_left_ev_angstrom": 0.517, "structure_from_learned_potential": {"lattice_angstrom": [[9.567, 5.524, 0.0], [-9.567, 5.524, 0.0], [0.0, 0.0, 48.662]], "sites_fractional": [["Ga", 0.0015, 0.4993, 0.5755], ["Ga", 0.1658, 0.8306, 0.5748], ["Ga", 0.9981, 0.9913, 0.5785], ["Ga", 0.1637, 0.3336, 0.5775], ["Ga", 0.3356, 0.6687, 0.5747], ["Ga", 0.3368, 0.1687, 0.5769], ["Ga", 0.4999, 0.4965, 0.5765], ["Ga", 0.6614, 0.8319, 0.5777], ["Ga", 0.499, 0.9969, 0.5762], ["Ga", 0.665, 0.3317, 0.5748], ["Ga", 0.833, 0.6639, 0.5741], ["Ga", 0.8316, 0.1641, 0.5767], ["N", 0.1671, 0.6651, 0.5624], ["N", 0.3329, 0.0002, 0.5639], ["N", 0.164, 0.1641, 0.566], ["N", 0.3325, 0.4974, 0.5641], ["N", 0.5012, 0.8339, 0.5615], ["N", 0.4991, 0.3324, 0.5615], ["N", 0.6649, 0.6664, 0.5642], ["N", 0.8337, 0.9964, 0.5652], ["N", 0.6658, 0.1641, 0.5635], ["N", 0.834, 0.4966, 0.5628], ["N", 0.9999, 0.8325, 0.5617], ["N", 0.9974, 0.3297, 0.5632], ["Ga", 0.1668, 0.6666, 0.5227], ["Ga", 0.3337, 0.0004, 0.5234], ["Ga", 0.1661, 0.1661, 0.5243], ["Ga", 0.3333, 0.4993, 0.5235], ["Ga", 0.5006, 0.8337, 0.5225], ["Ga", 0.4997, 0.3333, 0.5225], ["Ga", 0.6659, 0.6669, 0.5235], ["Ga", 0.8335, 0.999, 0.5241], ["Ga", 0.6666, 0.166, 0.5233], ["Ga", 0.8336, 0.4994, 0.5228], ["Ga", 0.0002, 0.834, 0.5226], ["Ga", 0.9996, 0.3326, 0.5232], ["N", 0.0, 0.5, 0.5101], ["N", 0.1667, 0.8333, 0.5101], ["N", 0.0, 0.0, 0.5101], ["N", 0.1667, 0.3333, 0.5101], ["N", 0.3333, 0.6667, 0.5101], ["N", 0.3333, 0.1667, 0.5101], ["N", 0.5, 0.5, 0.5101], ["N", 0.6667, 0.8333, 0.5101], ["N", 0.5, 0.0, 0.5101], ["N", 0.6667, 0.3333, 0.5101], ["N", 0.8333, 0.6667, 0.5101], ["N", 0.8333, 0.1667, 0.5101], ["Ga", 0.0, 0.5, 0.4698], ["Ga", 0.1667, 0.8333, 0.4698], ["Ga", 0.0, 0.0, 0.4698], ["Ga", 0.1667, 0.3333, 0.4698], ["Ga", 0.3333, 0.6667, 0.4698], ["Ga", 0.3333, 0.1667, 0.4698], ["Ga", 0.5, 0.5, 0.4698], ["Ga", 0.6667, 0.8333, 0.4698], ["Ga", 0.5, 0.0, 0.4698], ["Ga", 0.6667, 0.3333, 0.4698], ["Ga", 0.8333, 0.6667, 0.4698], ["Ga", 0.8333, 0.1667, 0.4698], ["N", 0.1667, 0.6667, 0.4567], ["N", 0.3333, 1.0, 0.4567], ["N", 0.1667, 0.1667, 0.4567], ["N", 0.3333, 0.5, 0.4567], ["N", 0.5, 0.8333, 0.4567], ["N", 0.5, 0.3333, 0.4567], ["N", 0.6667, 0.6667, 0.4567], ["N", 0.8333, 1.0, 0.4567], ["N", 0.6667, 0.1667, 0.4567], ["N", 0.8333, 0.5, 0.4567], ["N", 0.0, 0.8333, 0.4567], ["N", 1.0, 0.3333, 0.4567], ["Ga", 0.1667, 0.6667, 0.4165], ["Ga", 0.3333, 1.0, 0.4165], ["Ga", 0.1667, 0.1667, 0.4165], ["Ga", 0.3333, 0.5, 0.4165], ["Ga", 0.5, 0.8333, 0.4165], ["Ga", 0.5, 0.3333, 0.4165], ["Ga", 0.6667, 0.6667, 0.4165], ["Ga", 0.8333, 1.0, 0.4165], ["Ga", 0.6667, 0.1667, 0.4165], ["Ga", 0.8333, 0.5, 0.4165], ["Ga", 0.0, 0.8333, 0.4165], ["Ga", 1.0, 0.3333, 0.4165], ["N", 0.0, 0.5, 0.4033], ["N", 0.1667, 0.8333, 0.4033], ["N", 0.0, 0.0, 0.4033], ["N", 0.1667, 0.3333, 0.4033], ["N", 0.3333, 0.6667, 0.4033], ["N", 0.3333, 0.1667, 0.4033], ["N", 0.5, 0.5, 0.4033], ["N", 0.6667, 0.8333, 0.4033], ["N", 0.5, 0.0, 0.4033], ["N", 0.6667, 0.3333, 0.4033], ["N", 0.8333, 0.6667, 0.4033], ["N", 0.8333, 0.1667, 0.4033], ["Ga", 0.0, 0.5, 0.3631], ["Ga", 0.1667, 0.8333, 0.3631], ["Ga", 0.0, 0.0, 0.3631], ["Ga", 0.1667, 0.3333, 0.3631], ["Ga", 0.3333, 0.6667, 0.3631], ["Ga", 0.3333, 0.1667, 0.3631], ["Ga", 0.5, 0.5, 0.3631], ["Ga", 0.6667, 0.8333, 0.3631], ["Ga", 0.5, 0.0, 0.3631], ["Ga", 0.6667, 0.3333, 0.3631], ["Ga", 0.8333, 0.6667, 0.3631], ["Ga", 0.8333, 0.1667, 0.3631], ["N", 0.1667, 0.6667, 0.3499], ["N", 0.3333, 1.0, 0.3499], ["N", 0.1667, 0.1667, 0.3499], ["N", 0.3333, 0.5, 0.3499], ["N", 0.5, 0.8333, 0.3499], ["N", 0.5, 0.3333, 0.3499], ["N", 0.6667, 0.6667, 0.3499], ["N", 0.8333, 1.0, 0.3499], ["N", 0.6667, 0.1667, 0.3499], ["N", 0.8333, 0.5, 0.3499], ["N", 0.0, 0.8333, 0.3499], ["N", 1.0, 0.3333, 0.3499], ["H", 0.3333, 1.0, 0.329], ["H", 0.1667, 0.1667, 0.329], ["H", 0.3333, 0.5, 0.329], ["H", 0.5, 0.8333, 0.329], ["H", 0.6667, 0.6667, 0.329], ["H", 0.6667, 0.1667, 0.329], ["H", 0.8333, 0.5, 0.329], ["H", 0.0, 0.8333, 0.329], ["H", 1.0, 0.3333, 0.329], ["Ga", 0.9969, 0.5041, 0.0003], ["Ga", 0.1765, 0.8568, 0.0002], ["Ga", 0.0019, 0.0016, 0.9999], ["Ga", 0.1677, 0.3401, 0.9998], ["Ga", 0.334, 0.6721, 0.0057], ["Ga", 0.3215, 0.1495, 0.0005], ["Ga", 0.4944, 0.4937, 0.0003], ["Ga", 0.6687, 0.833, 0.0024], ["Ga", 0.495, 0.9943, 0.9984], ["Ga", 0.6682, 0.3359, 0.9996], ["Ga", 0.8332, 0.6659, 0.0022], ["Ga", 0.8317, 0.1657, 0.0015], ["N", 0.1668, 0.6758, 0.0112], ["N", 0.3425, 0.0027, 0.0168], ["N", 0.1658, 0.1724, 0.0123], ["N", 0.3333, 0.5042, 0.0141], ["N", 0.5034, 0.8338, 0.014], ["N", 0.494, 0.325, 0.0116], ["N", 0.662, 0.6617, 0.0128], ["N", 0.8349, 0.0008, 0.0148], ["N", 0.6632, 0.1649, 0.0116], ["N", 0.8314, 0.4991, 0.0152], ["N", 0.9995, 0.8351, 0.0134], ["N", 0.9994, 0.3369, 0.0122], ["Ga", 0.1654, 0.6682, 0.0534], ["Ga", 0.3348, 0.0004, 0.055], ["Ga", 0.1667, 0.1673, 0.0531], ["Ga", 0.3336, 0.4995, 0.0543], ["Ga", 0.5015, 0.8353, 0.0543], ["Ga", 0.4994, 0.3312, 0.0527], ["Ga", 0.6659, 0.6657, 0.0535], ["Ga", 0.8343, 0.0005, 0.0541], ["Ga", 0.6652, 0.1662, 0.0526], ["Ga", 0.8327, 0.4993, 0.0542], ["Ga", 0.0002, 0.834, 0.0535], ["Ga", 1.0, 0.3337, 0.0531], ["N", 0.0, 0.5, 0.0665], ["N", 0.1667, 0.8333, 0.0665], ["N", 0.0, 0.0, 0.0665], ["N", 0.1667, 0.3333, 0.0665], ["N", 0.3333, 0.6667, 0.0665], ["N", 0.3333, 0.1667, 0.0665], ["N", 0.5, 0.5, 0.0665], ["N", 0.6667, 0.8333, 0.0665], ["N", 0.5, 0.0, 0.0665], ["N", 0.6667, 0.3333, 0.0665], ["N", 0.8333, 0.6667, 0.0665], ["N", 0.8333, 0.1667, 0.0665], ["Ga", 0.0, 0.5, 0.1067], ["Ga", 0.1667, 0.8333, 0.1067], ["Ga", 0.0, 0.0, 0.1067], ["Ga", 0.1667, 0.3333, 0.1067], ["Ga", 0.3333, 0.6667, 0.1067], ["Ga", 0.3333, 0.1667, 0.1067], ["Ga", 0.5, 0.5, 0.1067], ["Ga", 0.6667, 0.8333, 0.1067], ["Ga", 0.5, 0.0, 0.1067], ["Ga", 0.6667, 0.3333, 0.1067], ["Ga", 0.8333, 0.6667, 0.1067], ["Ga", 0.8333, 0.1667, 0.1067], ["N", 0.1667, 0.6667, 0.1199], ["N", 0.3333, 1.0, 0.1199], ["N", 0.1667, 0.1667, 0.1199], ["N", 0.3333, 0.5, 0.1199], ["N", 0.5, 0.8333, 0.1199], ["N", 0.5, 0.3333, 0.1199], ["N", 0.6667, 0.6667, 0.1199], ["N", 0.8333, 1.0, 0.1199], ["N", 0.6667, 0.1667, 0.1199], ["N", 0.8333, 0.5, 0.1199], ["N", 0.0, 0.8333, 0.1199], ["N", 1.0, 0.3333, 0.1199], ["Ga", 0.1667, 0.6667, 0.1601], ["Ga", 0.3333, 1.0, 0.1601], ["Ga", 0.1667, 0.1667, 0.1601], ["Ga", 0.3333, 0.5, 0.1601], ["Ga", 0.5, 0.8333, 0.1601], ["Ga", 0.5, 0.3333, 0.1601], ["Ga", 0.6667, 0.6667, 0.1601], ["Ga", 0.8333, 1.0, 0.1601], ["Ga", 0.6667, 0.1667, 0.1601], ["Ga", 0.8333, 0.5, 0.1601], ["Ga", 0.0, 0.8333, 0.1601], ["Ga", 1.0, 0.3333, 0.1601], ["N", 0.0, 0.5, 0.1733], ["N", 0.1667, 0.8333, 0.1733], ["N", 0.0, 0.0, 0.1733], ["N", 0.1667, 0.3333, 0.1733], ["N", 0.3333, 0.6667, 0.1733], ["N", 0.3333, 0.1667, 0.1733], ["N", 0.5, 0.5, 0.1733], ["N", 0.6667, 0.8333, 0.1733], ["N", 0.5, 0.0, 0.1733], ["N", 0.6667, 0.3333, 0.1733], ["N", 0.8333, 0.6667, 0.1733], ["N", 0.8333, 0.1667, 0.1733], ["Ga", 0.0, 0.5, 0.2135], ["Ga", 0.1667, 0.8333, 0.2135], ["Ga", 0.0, 0.0, 0.2135], ["Ga", 0.1667, 0.3333, 0.2135], ["Ga", 0.3333, 0.6667, 0.2135], ["Ga", 0.3333, 0.1667, 0.2135], ["Ga", 0.5, 0.5, 0.2135], ["Ga", 0.6667, 0.8333, 0.2135], ["Ga", 0.5, 0.0, 0.2135], ["Ga", 0.6667, 0.3333, 0.2135], ["Ga", 0.8333, 0.6667, 0.2135], ["Ga", 0.8333, 0.1667, 0.2135], ["N", 0.1667, 0.6667, 0.2266], ["N", 0.3333, 1.0, 0.2266], ["N", 0.1667, 0.1667, 0.2266], ["N", 0.3333, 0.5, 0.2266], ["N", 0.5, 0.8333, 0.2266], ["N", 0.5, 0.3333, 0.2266], ["N", 0.6667, 0.6667, 0.2266], ["N", 0.8333, 1.0, 0.2266], ["N", 0.6667, 0.1667, 0.2266], ["N", 0.8333, 0.5, 0.2266], ["N", 0.0, 0.8333, 0.2266], ["N", 1.0, 0.3333, 0.2266], ["H", 0.3333, 1.0, 0.2476], ["H", 0.1667, 0.1667, 0.2476], ["H", 0.3333, 0.5, 0.2476], ["H", 0.5, 0.8333, 0.2476], ["H", 0.6667, 0.6667, 0.2476], ["H", 0.6667, 0.1667, 0.2476], ["H", 0.8333, 0.5, 0.2476], ["H", 0.0, 0.8333, 0.2476], ["H", 1.0, 0.3333, 0.2476], ["O", 0.5887, 0.8609, 0.825], ["O", 0.2124, 0.6037, 0.7802], ["O", 0.3963, 0.7301, 0.7282], ["O", 0.7162, 0.1681, 0.6599], ["Lu", 0.4798, 0.5925, 0.8835], ["P", 0.5467, 0.8305, 0.7361], ["O", 0.4327, 0.4837, 0.7313], ["O", 0.5742, 0.7763, 0.7635], ["O", 0.9871, 0.782, 0.6542], ["O", 0.1436, 0.3506, 0.6153], ["O", 0.4343, 0.194, 0.9265], ["P", 0.249, 0.0291, 0.7486], ["O", 0.7114, 0.3824, 0.9625], ["Lu", 0.6057, 0.2484, 0.6829], ["Lu", 0.5777, 0.1173, 0.7687], ["O", 0.8359, 0.9744, 0.8748], ["O", 0.1331, 0.8143, 0.6122], ["O", 0.8192, 0.9933, 0.9227], ["O", 0.1778, 0.9169, 0.7713], ["O", 0.2091, 0.0025, 0.9731], ["P", 0.106, 0.8607, 0.8002], ["O", 0.0587, 0.5887, 0.8728], ["O", 0.1645, 0.1065, 0.7457], ["O", 0.8172, 0.1281, 0.9636], ["O", 0.5254, 0.336, 0.6549], ["P", 0.8391, 0.1735, 0.6455], ["O", 0.5433, 0.3474, 0.7136], ["P", 0.0035, 0.0566, 0.7368], ["Lu", 0.7948, 0.5454, 0.7843], ["Lu", 0.3673, 0.5526, 0.7656], ["Lu", 0.9658, 0.9491, 0.67], ["O", 0.8217, 0.1574, 0.6144], ["O", 0.2277, 0.9367, 0.7239], ["O", 0.3757, 0.2032, 0.6141], ["O", 0.9547, 0.3459, 0.7466], ["O", 0.9547, 0.0011, 0.9628], ["O", 0.2762, 0.7992, 0.8572], ["P", 0.2725, 0.9565, 0.6904], ["P", 0.6337, 0.7081, 0.6915], ["P", 0.379, 0.2663, 0.9077], ["O", 0.9754, 0.5239, 0.9633], ["O", 0.6891, 0.8619, 0.9644], ["O", 0.177, 0.361, 0.7578], ["P", 0.0893, 0.3537, 0.7338], ["O", 0.3958, 0.1279, 0.7565], ["Lu", 0.7566, 0.8739, 0.7941], ["O", 0.7185, 0.0631, 0.795], ["O", 0.6193, 0.4248, 0.8132], ["O", 0.2923, 0.5911, 0.874], ["O", 0.7867, 0.7209, 0.8749], ["O", 0.6797, 0.1052, 0.844], ["O", 0.1728, 0.8597, 0.9066], ["O", 0.5088, 0.4671, 0.6139], ["O", 0.2341, 0.8087, 0.6841], ["P", 0.5119, 0.3356, 0.6241], ["O", 0.3715, 0.5524, 0.9261], ["O", 0.4457, 0.4478, 0.9639], ["O", 0.4896, 0.9641, 0.6135], ["P", 0.4857, 0.83, 0.6248], ["O", 0.6017, 0.81, 0.8976], ["O", 0.6888, 0.0703, 0.8942], ["O", 0.9593, 0.9501, 0.7148], ["O", 0.4863, 0.6268, 0.6822], ["O", 0.918, 0.0132, 0.7626], ["P", 0.6087, 0.003, 0.8185], ["O", 0.0273, 0.4996, 0.613], ["P", 0.7239, 0.9527, 0.8964], ["P", 0.6319, 0.1475, 0.8718], ["P", 0.565, 0.4772, 0.7277], ["Lu", 0.2525, 0.9787, 0.8652], ["O", 0.7116, 0.2963, 0.8773], ["O", 0.1774, 0.5714, 0.8303], ["O", 0.8901, 0.0818, 0.6578], ["O", 0.9524, 0.7763, 0.7939], ["O", 0.8649, 0.6716, 0.6111], ["O", 0.671, 0.6099, 0.7086], ["P", 0.1221, 0.6027, 0.8029], ["P", 0.0893, 0.4332, 0.6318], ["O", 0.1925, 0.5319, 0.652], ["O", 0.0237, 0.1942, 0.7226], ["O", 0.9086, 0.5488, 0.7443], ["O", 0.7385, 0.323, 0.7636], ["O", 0.8502, 0.5403, 0.9219], ["O", 0.1648, 0.7622, 0.8076], ["P", 0.8753, 0.862, 0.861], ["O", 0.9652, 0.3289, 0.651], ["O", 0.6777, 0.6585, 0.8017], ["O", 0.75, 0.7873, 0.6721], ["O", 0.4281, 0.0566, 0.6912], ["O", 0.4873, 0.0198, 0.8083], ["O", 0.2741, 0.2895, 0.9284], ["O", 0.9915, 0.9369, 0.6164], ["O", 0.8345, 0.6473, 0.9649], ["P", 0.8401, 0.5198, 0.9524], ["O", 0.3598, 0.6991, 0.6117], ["O", 0.424, 0.4749, 0.7989], ["O", 0.1524, 0.4585, 0.7114], ["O", 0.4755, 0.0641, 0.8741], ["O", 0.6414, 0.3331, 0.6121], ["O", 0.4665, 0.822, 0.6553], ["Lu", 0.3113, 0.6635, 0.6836], ["O", 0.1883, 0.0165, 0.6785], ["P", 0.3251, 0.431, 0.945], ["P", 0.8187, 0.9959, 0.9547], ["Lu", 0.3135, 0.9828, 0.9376], ["O", 0.5319, 0.5527, 0.8447], ["O", 0.1652, 0.9732, 0.8214], ["P", 0.5581, 0.522, 0.8155], ["O", 0.0232, 0.9009, 0.8699], ["O", 0.4841, 0.411, 0.8982], ["O", 0.4227, 0.9298, 0.9649], ["O", 0.2853, 0.1677, 0.8856], ["O", 0.6484, 0.8266, 0.7137], ["O", 0.8635, 0.89, 0.8315], ["O", 0.9667, 0.5185, 0.8015], ["Lu", 0.9748, 0.6959, 0.8933], ["P", 0.9952, 0.7969, 0.6236], ["O", 0.5835, 0.9818, 0.7391], ["P", 0.2039, 0.6424, 0.8604], ["P", 0.8443, 0.395, 0.7393], ["O", 0.6418, 0.5095, 0.7546], ["O", 0.1964, 0.3979, 0.9631], ["O", 0.7821, 0.3323, 0.7119], ["O", 0.6224, 0.8329, 0.615]]}, "structure_after_r2scan": {"lattice_angstrom": [[9.567, 5.524, 0.0], [-9.567, 5.524, 0.0], [0.0, 0.0, 48.662]], "sites_fractional": [["Ga", 0.0028, 0.5025, 0.5753], ["Ga", 0.1646, 0.8331, 0.5758], ["Ga", 0.9978, 0.9959, 0.577], ["Ga", 0.1636, 0.3364, 0.5779], ["Ga", 0.3352, 0.6711, 0.5747], ["Ga", 0.3363, 0.1701, 0.5767], ["Ga", 0.4996, 0.4975, 0.5769], ["Ga", 0.6611, 0.8336, 0.5779], ["Ga", 0.4986, 0.9989, 0.5757], ["Ga", 0.6649, 0.3335, 0.5747], ["Ga", 0.8337, 0.6673, 0.5749], ["Ga", 0.8315, 0.1653, 0.5768], ["N", 0.1676, 0.6693, 0.5624], ["N", 0.332, 0.0014, 0.5638], ["N", 0.1651, 0.1684, 0.5656], ["N", 0.3325, 0.4996, 0.5643], ["N", 0.5013, 0.8355, 0.5613], ["N", 0.4992, 0.3341, 0.5615], ["N", 0.6646, 0.6677, 0.5645], ["N", 0.8316, 0.9979, 0.5645], ["N", 0.6664, 0.1664, 0.5635], ["N", 0.8344, 0.4998, 0.5632], ["N", 0.9997, 0.8342, 0.5616], ["N", 0.9972, 0.3319, 0.5633], ["Ga", 0.167, 0.6675, 0.5228], ["Ga", 0.3332, 0.0003, 0.5235], ["Ga", 0.1664, 0.167, 0.5243], ["Ga", 0.3333, 0.4995, 0.5238], ["Ga", 0.5007, 0.8339, 0.5225], ["Ga", 0.4997, 0.3335, 0.5226], ["Ga", 0.6659, 0.6671, 0.5239], ["Ga", 0.8328, 0.9991, 0.524], ["Ga", 0.6666, 0.1663, 0.5234], ["Ga", 0.8336, 0.5, 0.5231], ["Ga", 0.0003, 0.8338, 0.5226], ["Ga", 0.9996, 0.3328, 0.5234], ["N", 0.0, 0.5, 0.5101], ["N", 0.1667, 0.8333, 0.5101], ["N", 0.0, 0.0, 0.5101], ["N", 0.1667, 0.3333, 0.5101], ["N", 0.3333, 0.6667, 0.5101], ["N", 0.3333, 0.1667, 0.5101], ["N", 0.5, 0.5, 0.5101], ["N", 0.6667, 0.8333, 0.5101], ["N", 0.5, 0.0, 0.5101], ["N", 0.6667, 0.3333, 0.5101], ["N", 0.8333, 0.6667, 0.5101], ["N", 0.8333, 0.1667, 0.5101], ["Ga", 0.0, 0.5, 0.4698], ["Ga", 0.1667, 0.8333, 0.4698], ["Ga", 0.0, 0.0, 0.4698], ["Ga", 0.1667, 0.3333, 0.4698], ["Ga", 0.3333, 0.6667, 0.4698], ["Ga", 0.3333, 0.1667, 0.4698], ["Ga", 0.5, 0.5, 0.4698], ["Ga", 0.6667, 0.8333, 0.4698], ["Ga", 0.5, 0.0, 0.4698], ["Ga", 0.6667, 0.3333, 0.4698], ["Ga", 0.8333, 0.6667, 0.4698], ["Ga", 0.8333, 0.1667, 0.4698], ["N", 0.1667, 0.6667, 0.4567], ["N", 0.3333, 1.0, 0.4567], ["N", 0.1667, 0.1667, 0.4567], ["N", 0.3333, 0.5, 0.4567], ["N", 0.5, 0.8333, 0.4567], ["N", 0.5, 0.3333, 0.4567], ["N", 0.6667, 0.6667, 0.4567], ["N", 0.8333, 1.0, 0.4567], ["N", 0.6667, 0.1667, 0.4567], ["N", 0.8333, 0.5, 0.4567], ["N", 0.0, 0.8333, 0.4567], ["N", 1.0, 0.3333, 0.4567], ["Ga", 0.1667, 0.6667, 0.4165], ["Ga", 0.3333, 1.0, 0.4165], ["Ga", 0.1667, 0.1667, 0.4165], ["Ga", 0.3333, 0.5, 0.4165], ["Ga", 0.5, 0.8333, 0.4165], ["Ga", 0.5, 0.3333, 0.4165], ["Ga", 0.6667, 0.6667, 0.4165], ["Ga", 0.8333, 1.0, 0.4165], ["Ga", 0.6667, 0.1667, 0.4165], ["Ga", 0.8333, 0.5, 0.4165], ["Ga", 0.0, 0.8333, 0.4165], ["Ga", 1.0, 0.3333, 0.4165], ["N", 0.0, 0.5, 0.4033], ["N", 0.1667, 0.8333, 0.4033], ["N", 0.0, 0.0, 0.4033], ["N", 0.1667, 0.3333, 0.4033], ["N", 0.3333, 0.6667, 0.4033], ["N", 0.3333, 0.1667, 0.4033], ["N", 0.5, 0.5, 0.4033], ["N", 0.6667, 0.8333, 0.4033], ["N", 0.5, 0.0, 0.4033], ["N", 0.6667, 0.3333, 0.4033], ["N", 0.8333, 0.6667, 0.4033], ["N", 0.8333, 0.1667, 0.4033], ["Ga", 0.0, 0.5, 0.3631], ["Ga", 0.1667, 0.8333, 0.3631], ["Ga", 0.0, 0.0, 0.3631], ["Ga", 0.1667, 0.3333, 0.3631], ["Ga", 0.3333, 0.6667, 0.3631], ["Ga", 0.3333, 0.1667, 0.3631], ["Ga", 0.5, 0.5, 0.3631], ["Ga", 0.6667, 0.8333, 0.3631], ["Ga", 0.5, 0.0, 0.3631], ["Ga", 0.6667, 0.3333, 0.3631], ["Ga", 0.8333, 0.6667, 0.3631], ["Ga", 0.8333, 0.1667, 0.3631], ["N", 0.1667, 0.6667, 0.3499], ["N", 0.3333, 1.0, 0.3499], ["N", 0.1667, 0.1667, 0.3499], ["N", 0.3333, 0.5, 0.3499], ["N", 0.5, 0.8333, 0.3499], ["N", 0.5, 0.3333, 0.3499], ["N", 0.6667, 0.6667, 0.3499], ["N", 0.8333, 1.0, 0.3499], ["N", 0.6667, 0.1667, 0.3499], ["N", 0.8333, 0.5, 0.3499], ["N", 0.0, 0.8333, 0.3499], ["N", 1.0, 0.3333, 0.3499], ["H", 0.3333, 1.0, 0.329], ["H", 0.1667, 0.1667, 0.329], ["H", 0.3333, 0.5, 0.329], ["H", 0.5, 0.8333, 0.329], ["H", 0.6667, 0.6667, 0.329], ["H", 0.6667, 0.1667, 0.329], ["H", 0.8333, 0.5, 0.329], ["H", 0.0, 0.8333, 0.329], ["H", 1.0, 0.3333, 0.329], ["Ga", 0.9988, 0.5033, 0.0007], ["Ga", 0.1827, 0.8533, 0.9983], ["Ga", 0.0039, 0.0011, 0.0016], ["Ga", 0.1721, 0.3426, 0.999], ["Ga", 0.3381, 0.692, 0.9982], ["Ga", 0.324, 0.1473, 0.9985], ["Ga", 0.4934, 0.4939, 0.9998], ["Ga", 0.6712, 0.8316, 0.0034], ["Ga", 0.4932, 0.9866, 0.0019], ["Ga", 0.6671, 0.3343, 0.0003], ["Ga", 0.8359, 0.665, 0.0015], ["Ga", 0.8343, 0.1647, 0.0009], ["N", 0.1648, 0.6731, 0.0119], ["N", 0.3431, 0.0025, 0.0168], ["N", 0.1704, 0.1725, 0.0119], ["N", 0.3353, 0.5138, 0.0119], ["N", 0.5086, 0.8332, 0.0154], ["N", 0.4938, 0.3244, 0.0117], ["N", 0.6649, 0.66, 0.0127], ["N", 0.8371, 0.0013, 0.0153], ["N", 0.6641, 0.1624, 0.0112], ["N", 0.8321, 0.4977, 0.0152], ["N", 0.0034, 0.8341, 0.0129], ["N", 0.0012, 0.3351, 0.012], ["Ga", 0.167, 0.6683, 0.0526], ["Ga", 0.3338, 0.0003, 0.0551], ["Ga", 0.1679, 0.1681, 0.0528], ["Ga", 0.3338, 0.503, 0.0525], ["Ga", 0.5001, 0.8327, 0.0546], ["Ga", 0.4986, 0.331, 0.0525], ["Ga", 0.6661, 0.665, 0.0534], ["Ga", 0.8341, 0.0005, 0.0544], ["Ga", 0.6656, 0.1658, 0.0528], ["Ga", 0.8333, 0.4997, 0.0542], ["Ga", 0.0012, 0.8332, 0.0531], ["Ga", 0.0005, 0.3338, 0.0529], ["N", 0.0, 0.5, 0.0665], ["N", 0.1667, 0.8333, 0.0665], ["N", 0.0, 0.0, 0.0665], ["N", 0.1667, 0.3333, 0.0665], ["N", 0.3333, 0.6667, 0.0665], ["N", 0.3333, 0.1667, 0.0665], ["N", 0.5, 0.5, 0.0665], ["N", 0.6667, 0.8333, 0.0665], ["N", 0.5, 0.0, 0.0665], ["N", 0.6667, 0.3333, 0.0665], ["N", 0.8333, 0.6667, 0.0665], ["N", 0.8333, 0.1667, 0.0665], ["Ga", 0.0, 0.5, 0.1067], ["Ga", 0.1667, 0.8333, 0.1067], ["Ga", 0.0, 0.0, 0.1067], ["Ga", 0.1667, 0.3333, 0.1067], ["Ga", 0.3333, 0.6667, 0.1067], ["Ga", 0.3333, 0.1667, 0.1067], ["Ga", 0.5, 0.5, 0.1067], ["Ga", 0.6667, 0.8333, 0.1067], ["Ga", 0.5, 0.0, 0.1067], ["Ga", 0.6667, 0.3333, 0.1067], ["Ga", 0.8333, 0.6667, 0.1067], ["Ga", 0.8333, 0.1667, 0.1067], ["N", 0.1667, 0.6667, 0.1199], ["N", 0.3333, 1.0, 0.1199], ["N", 0.1667, 0.1667, 0.1199], ["N", 0.3333, 0.5, 0.1199], ["N", 0.5, 0.8333, 0.1199], ["N", 0.5, 0.3333, 0.1199], ["N", 0.6667, 0.6667, 0.1199], ["N", 0.8333, 1.0, 0.1199], ["N", 0.6667, 0.1667, 0.1199], ["N", 0.8333, 0.5, 0.1199], ["N", 0.0, 0.8333, 0.1199], ["N", 1.0, 0.3333, 0.1199], ["Ga", 0.1667, 0.6667, 0.1601], ["Ga", 0.3333, 1.0, 0.1601], ["Ga", 0.1667, 0.1667, 0.1601], ["Ga", 0.3333, 0.5, 0.1601], ["Ga", 0.5, 0.8333, 0.1601], ["Ga", 0.5, 0.3333, 0.1601], ["Ga", 0.6667, 0.6667, 0.1601], ["Ga", 0.8333, 1.0, 0.1601], ["Ga", 0.6667, 0.1667, 0.1601], ["Ga", 0.8333, 0.5, 0.1601], ["Ga", 0.0, 0.8333, 0.1601], ["Ga", 1.0, 0.3333, 0.1601], ["N", 0.0, 0.5, 0.1733], ["N", 0.1667, 0.8333, 0.1733], ["N", 0.0, 0.0, 0.1733], ["N", 0.1667, 0.3333, 0.1733], ["N", 0.3333, 0.6667, 0.1733], ["N", 0.3333, 0.1667, 0.1733], ["N", 0.5, 0.5, 0.1733], ["N", 0.6667, 0.8333, 0.1733], ["N", 0.5, 0.0, 0.1733], ["N", 0.6667, 0.3333, 0.1733], ["N", 0.8333, 0.6667, 0.1733], ["N", 0.8333, 0.1667, 0.1733], ["Ga", 0.0, 0.5, 0.2135], ["Ga", 0.1667, 0.8333, 0.2135], ["Ga", 0.0, 0.0, 0.2135], ["Ga", 0.1667, 0.3333, 0.2135], ["Ga", 0.3333, 0.6667, 0.2135], ["Ga", 0.3333, 0.1667, 0.2135], ["Ga", 0.5, 0.5, 0.2135], ["Ga", 0.6667, 0.8333, 0.2135], ["Ga", 0.5, 0.0, 0.2135], ["Ga", 0.6667, 0.3333, 0.2135], ["Ga", 0.8333, 0.6667, 0.2135], ["Ga", 0.8333, 0.1667, 0.2135], ["N", 0.1667, 0.6667, 0.2266], ["N", 0.3333, 1.0, 0.2266], ["N", 0.1667, 0.1667, 0.2266], ["N", 0.3333, 0.5, 0.2266], ["N", 0.5, 0.8333, 0.2266], ["N", 0.5, 0.3333, 0.2266], ["N", 0.6667, 0.6667, 0.2266], ["N", 0.8333, 1.0, 0.2266], ["N", 0.6667, 0.1667, 0.2266], ["N", 0.8333, 0.5, 0.2266], ["N", 0.0, 0.8333, 0.2266], ["N", 1.0, 0.3333, 0.2266], ["H", 0.3333, 1.0, 0.2476], ["H", 0.1667, 0.1667, 0.2476], ["H", 0.3333, 0.5, 0.2476], ["H", 0.5, 0.8333, 0.2476], ["H", 0.6667, 0.6667, 0.2476], ["H", 0.6667, 0.1667, 0.2476], ["H", 0.8333, 0.5, 0.2476], ["H", 0.0, 0.8333, 0.2476], ["H", 1.0, 0.3333, 0.2476], ["O", 0.5195, 0.7747, 0.8222], ["O", 0.1777, 0.5483, 0.7821], ["O", 0.3662, 0.7138, 0.7301], ["O", 0.7143, 0.1624, 0.6588], ["Lu", 0.497, 0.5634, 0.8828], ["P", 0.5103, 0.8172, 0.7411], ["O", 0.4405, 0.4788, 0.731], ["O", 0.542, 0.743, 0.7647], ["O", 0.9844, 0.8111, 0.6546], ["O", 0.1435, 0.3575, 0.6157], ["O", 0.4366, 0.166, 0.9304], ["P", 0.2337, 0.005, 0.7548], ["O", 0.7076, 0.3692, 0.9632], ["Lu", 0.6135, 0.2508, 0.6837], ["Lu", 0.5502, 0.105, 0.781], ["O", 0.8221, 0.9408, 0.8764], ["O", 0.1303, 0.8291, 0.6131], ["O", 0.8314, 0.9755, 0.924], ["O", 0.1749, 0.8756, 0.7741], ["O", 0.2298, 0.9978, 0.9708], ["P", 0.0931, 0.8198, 0.8023], ["O", 0.066, 0.5369, 0.8789], ["O", 0.1253, 0.0557, 0.7548], ["O", 0.8275, 0.1241, 0.963], ["O", 0.5235, 0.3306, 0.6549], ["P", 0.8441, 0.1794, 0.6453], ["O", 0.594, 0.3932, 0.7107], ["P", 0.9711, 0.0029, 0.7419], ["Lu", 0.7825, 0.5096, 0.7852], ["Lu", 0.3424, 0.5163, 0.7648], ["Lu", 0.9679, 0.9663, 0.6765], ["O", 0.8267, 0.1508, 0.6144], ["O", 0.2331, 0.9378, 0.7276], ["O", 0.3759, 0.2018, 0.6138], ["O", 0.933, 0.2917, 0.7509], ["O", 0.9608, 0.9918, 0.9645], ["O", 0.2407, 0.7611, 0.8593], ["P", 0.2746, 0.9704, 0.6945], ["P", 0.6291, 0.74, 0.6951], ["P", 0.3871, 0.2397, 0.9107], ["O", 0.9725, 0.5145, 0.9632], ["O", 0.6925, 0.86, 0.9653], ["O", 0.1643, 0.3146, 0.7575], ["P", 0.0638, 0.3013, 0.7355], ["O", 0.3721, 0.1163, 0.7649], ["Lu", 0.7124, 0.8188, 0.7961], ["O", 0.6728, 0.0116, 0.8051], ["O", 0.5829, 0.3594, 0.8075], ["O", 0.3191, 0.5876, 0.8726], ["O", 0.7277, 0.6786, 0.8723], ["O", 0.5873, 0.9641, 0.8554], ["O", 0.1563, 0.8315, 0.9089], ["O", 0.5063, 0.4649, 0.6141], ["O", 0.2357, 0.8263, 0.6848], ["P", 0.511, 0.3337, 0.6243], ["O", 0.3702, 0.5255, 0.9235], ["O", 0.4493, 0.4384, 0.9636], ["O", 0.4896, 0.9686, 0.6129], ["P", 0.4833, 0.8344, 0.6245], ["O", 0.5984, 0.786, 0.9033], ["O", 0.6888, 0.0475, 0.8993], ["O", 0.9418, 0.8974, 0.7201], ["O", 0.4854, 0.6455, 0.6847], ["O", 0.8715, 0.9618, 0.7654], ["P", 0.5456, 0.922, 0.8239], ["O", 0.0425, 0.5185, 0.6122], ["P", 0.7217, 0.9261, 0.9001], ["P", 0.5764, 0.0606, 0.8787], ["P", 0.5867, 0.5027, 0.7275], ["Lu", 0.2274, 0.9458, 0.8673], ["O", 0.6259, 0.2041, 0.8706], ["O", 0.1651, 0.533, 0.8329], ["O", 0.9138, 0.1078, 0.659], ["O", 0.9409, 0.7399, 0.795], ["O", 0.8644, 0.687, 0.612], ["O", 0.6786, 0.6509, 0.7116], ["P", 0.0999, 0.5576, 0.8061], ["P", 0.0905, 0.4422, 0.6318], ["O", 0.1899, 0.5343, 0.6533], ["O", 0.995, 0.1369, 0.7252], ["O", 0.9047, 0.5062, 0.7472], ["O", 0.7194, 0.2882, 0.7653], ["O", 0.8375, 0.5143, 0.922], ["O", 0.1477, 0.7187, 0.81], ["P", 0.8408, 0.818, 0.8612], ["O", 0.9542, 0.3423, 0.6485], ["O", 0.6602, 0.6074, 0.8072], ["O", 0.7433, 0.8325, 0.6762], ["O", 0.4303, 0.0705, 0.6952], ["O", 0.4368, 0.9632, 0.8165], ["O", 0.2792, 0.2661, 0.9296], ["O", 0.9899, 0.9527, 0.6144], ["O", 0.83, 0.6358, 0.9641], ["P", 0.8348, 0.5061, 0.9528], ["O", 0.3565, 0.7033, 0.6116], ["O", 0.4066, 0.4393, 0.7969], ["O", 0.1155, 0.4004, 0.7124], ["O", 0.4344, 0.9752, 0.8924], ["O", 0.642, 0.335, 0.6119], ["O", 0.4623, 0.8294, 0.655], ["Lu", 0.3095, 0.6785, 0.6832], ["O", 0.1895, 0.0337, 0.6847], ["P", 0.3272, 0.412, 0.9442], ["P", 0.8275, 0.9893, 0.9559], ["Lu", 0.3217, 0.9432, 0.9356], ["O", 0.4915, 0.4623, 0.8449], ["O", 0.1481, 0.9325, 0.8236], ["P", 0.5293, 0.4617, 0.8149], ["O", 0.9818, 0.8333, 0.8709], ["O", 0.4959, 0.3826, 0.9011], ["O", 0.3676, 0.8425, 0.972], ["O", 0.2949, 0.1396, 0.8882], ["O", 0.622, 0.848, 0.7175], ["O", 0.8394, 0.8583, 0.8322], ["O", 0.944, 0.4768, 0.8068], ["Lu", 0.9816, 0.6548, 0.894], ["P", 0.9932, 0.8176, 0.6238], ["O", 0.5302, 0.9569, 0.7505], ["P", 0.2033, 0.6089, 0.8625], ["P", 0.8326, 0.3517, 0.7421], ["O", 0.6635, 0.5341, 0.7545], ["O", 0.1976, 0.3821, 0.9615], ["O", 0.7765, 0.2928, 0.7142], ["O", 0.6183, 0.8334, 0.615]]}, "definitions": "The barrier for holes is the channel's valence edge less the insulator's, and that for electrons is the insulator's conduction edge less the channel's. By our own rule, the glass's valence edge passes over one filled level for every 20 anions, which in oxides usually puts it 0.2 to 0.7 eV under the highest, and with nitrogen can put it further. Its conduction edge passes over up to as many empty levels that are spread over fewer than ten atoms.", "run_times": ["r²SCAN and HSE06 on the channel's crystal (4 atoms): 11 s on 16 vCPUs (Intel Xeon).", "melt, quench and vibrations of the glass with PET-MAD, 6 runs (109 atoms): 2,898 to 3,067 s each on 4 vCPUs (AMD EPYC).", "r²SCAN relaxation of the glass in the DFT code, 6 runs (109 atoms): 310 to 985 s each on 16 vCPUs (Intel Xeon).", "levels of the glass in the DFT code, once with HSE06 and twice with dielectric-dependent PBE0, 6 runs (109 atoms): 480 to 812 s each on 16 vCPUs (Intel Xeon).", "melt and quench of the insulator on the channel with PET-MAD, 10 runs (292 atoms): 722 to 2,071 s each on 16 vCPUs (AMD EPYC, Intel Xeon).", "r²SCAN relaxation of the stack in the DFT code, 10 runs (382 atoms): 522 to 1,397 s each on 16 vCPUs (Intel Xeon)."]}